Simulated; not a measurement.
{"formula": "LaCuAuSn2", "space_group": "P4/nmm", "property": "Bader charges", "method": {"name": "r²SCAN, with Bader's analysis of the density", "program": "our DFT code", "known_error": "In our tests on over 100 crystals, our DFT code's and VASP's mean charges of an element differed by 0.01 e in the median, and by about 0.3 e at most, in perchlorates, where our DFT code's match a calculation with all the electrons."}, "notes": ["Sites are numbered by element in the order of the structure's list, and are given only where an element's atoms differ by 0.05 e or more.", "A Bader charge is not an oxidation state: in a salt it's usually smaller, and in an alloy it also counts how the atoms share the space.", "Our own script averages the atoms' charges, and gives any maximum of the density on a bond between two like atoms of a non-metal or metalloid to those atoms.", "Electrons between the atoms, as in an electride, count as an atom's unless the density has a maximum there.", "The values leave out spin–orbit coupling."], "values": {"mean_charges_e": {"La": 1.55, "Cu": -0.48, "Au": -0.9, "Sn": -0.09}, "charges_of_unlike_sites_e": {"Sn1": -0.25, "Sn2": 0.08}, "mean_basin_volumes_Å3": {"La": 23.8, "Cu": 17.3, "Au": 24.6, "Sn": 24.1}}, "structure": {"origin_choice": 2, "cell": {"a": 4.622, "c": 10.665}, "sites": [["La", "2c", 0.25, 0.25, 0.2493], ["Cu", "2c", 0.25, 0.25, 0.622], ["Au", "2a", 0.75, 0.25, 0], ["Sn", "2b", 0.75, 0.25, 0.5], ["Sn", "2c", 0.25, 0.25, 0.8584]], "relaxed_in": "r²SCAN", "starting_structure": "a calculated one from the Open Quantum Materials Database"}, "ground_state": {"method": "r²SCAN", "program": "our DFT code", "energy_above_hull_meV_per_atom": 0, "magnetic_order": "none"}, "run_times": {"this_property": ["Our DFT code, r²SCAN single point with Bader charges (10 atoms, 384 k-points): 21 s on 4 vCPUs (AMD EPYC)."]}}